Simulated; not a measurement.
{"formula": "Ba8PdGa2", "space_group": "C2/m", "property": "relaxed structure and formation energy", "method": {"name": "r²SCAN", "program": "dft", "known_error": "On alloys and other crystals with few anions or none in our tests, it missed measured formation enthalpies by 0.05 eV per atom and volumes by 1.5% on average. Its competing phases and elements may have used any of our builds. Put on one zero, their energies agreed within 0.13 meV per atom in nine of ten, but about one magnetic run in fifty ended in another state."}, "notes": ["A learned potential took the relaxation's first steps, and DFT finished it. No distortion of lower symmetry was looked for, except any that an order of spins or orbitals brings, so the crystal may be unstable against one.", "The hull is built from a list of measured and predicted phases of these elements, in the same method. Most of those were relaxed by a learned potential and then loosely by DFT, which in a few left the potential's cell as it was.", "In our tests the cohesive energies of 22 transition metals missed by 0.4 eV per atom on average, and a compound carries its elements' errors in proportion.", "The states at the Fermi level are averaged over about 0.1 eV.", "A label such as Ba1 counts that element's sites, in the structure's order.", "The formation energy is relative to bcc Ba, fcc Pd (ferromagnetic in r²SCAN, unlike the real metal; the moments lower that metal by about 10 meV per Pd atom) and α-Ga.", "Our list of phases has no other structure of this formula, so none was compared."], "caution": "Some of these results are doubtful; see the notes after them.", "values": {"formation_energy_eV_per_atom": -0.268, "energy_above_hull_meV_per_atom": 43, "cohesive_energy_eV_per_atom": 2.64, "band_gap_eV": 0.0, "states_at_fermi_level_per_eV_per_atom": 0.6, "unenhanced_sommerfeld_coefficient_mJ_per_K2_per_mol_of_atoms": 1.41, "density_g_per_cm3": 4.76, "volume_Å3_per_atom": 42.67, "magnetic_order": "antiferromagnetic", "kind_of_order_is_decided_in_this_method": true, "net_moment_μB_per_formula_unit": 0.0, "dimensions_of_bonding": 3, "is_polar": false, "nearest_neighbours_Å": {"Ba–Ga": 3.4, "Ba–Pd": 3.41}, "neighbours": {"Ba1": "1 Pd at 3.47 Å, 2 Ga at 3.98 Å and 10 Ba at 4.08 to 4.52 Å", "Ba2": "3 Ga (2 at 3.53 and 1 at 3.58 Å), 1 Pd at 3.55 Å and 7 Ba at 3.82 to 4.24 Å", "Ba3": "3 Ga (1 at 3.40 and 2 at 3.54 Å) and 8 Ba at 3.82 to 4.17 Å", "Ba4": "2 Pd at 3.41 Å, 1 Ga at 3.44 Å and 5 Ba (1 at 3.81, 2 at 3.86 and 2 at 4.11 Å)", "Pd": "8 Ba (4 at 3.41, 2 at 3.47 and 2 at 3.55 Å) [cube]", "Ga": "9 Ba at 3.40 to 3.98 Å"}, "energy_above_that_mixture_meV_per_atom": 43}, "structure": {"cell": {"a": 21.448, "b": 5.648, "c": 7.963, "beta": 103.29}, "sites": [["Ba", "4i", 0.0923, 0, 0.4197], ["Ba", "4i", 0.1616, 0, 0.9617], ["Ba", "4i", 0.2844, 0, 0.6821], ["Ba", "4i", 0.4607, 0, 0.1916], ["Pd", "2a", 0, 0, 0], ["Ga", "4i", 0.3105, 0, 0.2769]], "relaxed_in": "r²SCAN", "before_relaxation": {"source": "a calculated one from the Alexandria database", "space_group": "C2/m", "cell": {"a": 21.25, "b": 5.765, "c": 8.004, "beta": 104.91}, "sites": [["Ba", "4i", 0.0931, 0, 0.4222], ["Ba", "4i", 0.1627, 0, 0.9599], ["Ba", "4i", 0.2887, 0, 0.6847], ["Ba", "4i", 0.4629, 0, 0.1937], ["Pd", "2a", 0, 0, 0], ["Ga", "4i", 0.3122, 0, 0.2815]]}}, "notes_on_the_results": {"notes": ["Only some starts reach its moments, and DFT often gives such a metal moments that the real one lacks, so this one's may not be real."]}, "run_times": {"relaxation_and_ground_state": ["The learned potential PET-MAD, first guess at the structure, which DFT may not use (11 atoms): 13 s on 4 vCPUs (Intel Xeon).", "r²SCAN single point, 2 runs (11 atoms): 54 s (24 k-points, spin-polarised) and 65 s (80 k-points, light settings) on 4 vCPUs (Intel Xeon).", "r²SCAN single point, 9 runs (spin-polarised, light settings): from 17 s (11 atoms, 80 k-points) to 3.6 min (22 atoms, 40 k-points) on 16 vCPUs, summing to 11 min.", "r²SCAN relaxation, 8 runs: from 12 s (11 atoms, 200 k-points, 2 steps) to 5.5 min (11 atoms, 100 k-points, spin-polarised, 13 steps) on 16 vCPUs, summing to 14 min.", "r²SCAN single point with band energies (22 atoms, 120 k-points, bands at 88 k-points, spin-polarised): 5.0 min on 16 vCPUs (Intel Xeon).", "Together these used 8.1 vCPU-hours."]}}